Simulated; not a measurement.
{"formula": "Sc3Zr3CuTe2", "space_group": "P-62m", "property": "optical response and colour of a metal", "method": {"name": "r²SCAN", "program": "dft", "known_error": "In our tests on 21 metals, its reflectance near 633 nm missed the measured one by 4 percentage points in the median, but by 19 to 28 in copper, TiN and AuAl₂, and in an earlier test by 38 in VN."}, "notes": ["The spectrum is that of independent particles, without local fields or spin–orbit coupling. The free electrons' damping isn't calculated, but taken as 0.1 eV. The transitions between bands are smeared by 0.1 eV, and their lifetimes, which would smooth peaks and dips, are left out.", "A reflectance is a flat surface's at normal incidence, and the colour is that of its mirror reflection in daylight. They and ε are means over polarisations. The film is free-standing and has that mean ε, and the sunlight is AM1.5G. The sphere is far smaller than the wavelength, and a value for a range is a mean over photon energy.", "The lowest plasmon is taken as the first energy at which ε₁ rises through zero with an ε₂ under 2, or under 5 if that zero is sharp. The strongest peak of energy loss can lie far higher. Over 8 eV ε₁ often grazes zero, so the plasmon can be many eV wide, and another zero could have counted. Its energy hasn't been tested against measurement."], "structure": {"cell": {"a": 7.714, "c": 3.842}, "sites": [["Sc", "3f", 0.3982, 0, 0], ["Zr", "3g", 0.7638, 0, 0.5], ["Cu", "1a", 0, 0, 0], ["Te", "2d", "1/3", "2/3", 0.5]], "relaxed_in": "r²SCAN", "starting_structure": "a calculated one from the Open Quantum Materials Database"}, "values": {"unscreened_plasma_energy_of_free_electrons_eV": 2.53, "least_unscreened_plasma_energy_over_polarisations_eV": 1.92, "polarisation_of_plasmon_and_onset": "along c", "lowest_plasmon_eV": 16.43, "interband_onset_eV": null, "reflectance_percent": {"450 nm": 46, "550 nm": 44, "633 nm": 52, "650 nm": 52}, "permittivity_at_633_nm": {"ε1": 0.16, "ε2": 18}, "interband_ε2": {"0.5 eV": 41, "0.75 eV": 36, "1 eV": 25, "1.25 eV": 23, "1.5 eV": 20, "2 eV": 16, "3 eV": 12, "5 eV": 11}, "colour_CIELAB": {"L*": 73, "a*": 5, "b*": 0, "C*": 5}, "sunlight_absorbed_by_an_opaque_piece_percent": 49, "daylight_through_a_10_nm_film_percent": 31, "width_of_hyperbolic_range_eV": 0.0, "absorption_of_a_small_sphere_in_water_um2_per_um3": {"400 to 700 nm": 16, "700 to 1350 nm": 5.9}, "mean_interband_ε2_from_800_to_2500_nm": 29}, "ground_state": {"method": "r²SCAN", "program": "dft", "energy_above_hull_meV_per_atom": 27, "magnetic_order": "none"}, "notes_on_the_results": {"notes": ["The free electrons' plasma energy is 2.53 eV (1.9 across c and 3.5 along c). The plasmon is given for light polarised along c, where the crystal conducts best. That polarisation's ε₁ first rises through zero at 1.06 eV, but with an ε₂ of 22 that is too damped to count as a plasmon. The lowest zero that is sharp, or has little loss, is the plasmon at 16.43 eV.", "Up to 8 eV, the mean ε₂ of the transitions between bands has a local peak of 11 at 5.0 eV. For light polarised along c, the ε₂ of the transitions between bands is already over 1 at 0.3 eV, the lowest energy that is looked at, so no onset is given. A clear window, in which it stays under 1 just above the plasmon, is looked for only where the plasmon lies under 5 eV.", "At 633 nm, by axis, ε is 1.6 + 17i across c and −2.7 + 19i along c. Depending on the polarisation, it reflects 50% across c and 56% along c, a contrast of 6 points.", "The absorption of a small sphere of it in water has no strong, clear peak between 0.5 and 5 eV, but rises to 43 μm² per μm³ by 5 eV. The sphere's plasmon needs ε₁ near −3.5 and a small ε₂.", "From 0.33 eV to 1.05 eV, ε₁ is negative for one polarisation and positive for another, and that is the widest of several such stretches. But to count as hyperbolic it has to be larger in size than ε₂ in both, and no such range is 0.05 eV wide. Within that stretch it comes nearest at 0.60 eV, where ε is 17 + 42i across c and −20 + 39i along c."]}, "run_times": {"this_property": ["r²SCAN single point with independent-particle optics (9 atoms, 396 k-points, 149 bands, k·p interpolation between the k-points): 2.9 min on 4 vCPUs (Intel Xeon)."]}}